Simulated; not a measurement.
{"formula": "Co2As2O7", "space_group": "P1", "property": "magnetic ground state among collinear orders", "method": {"name": "r²SCAN+U (U = 2.3 eV on Co)", "program": "dft", "known_error": "On oxides and halides with a U in our tests, it told rightly whether a magnet has a net moment or is an antiferromagnet in 158 of 184, missed measured ordered moments by 0.3 μB on average, and gave an order to 10 of 11 that really have none. Its competing phases and elements may have used any of our builds. Put on one zero, their energies agreed within 0.13 meV per atom in nine of ten, but about one magnetic run in fifty ended in another state."}, "notes": ["The moments are spins alone, and a site's is that within a sphere whose radius is about 0.4 of its atom's shortest bond.", "A label such as Co1 counts that element's sites, in the structure's order.", "The crystal's structure is within 0.1 Å of space group P-1.", "In our tests on oxides, the gap in r²SCAN with a U missed measured ones by 0.5 eV on average, and was about as often too wide as too narrow."], "caution": "Some of these results are doubtful; see the notes after them.", "structure": {"cell": {"a": 6.548, "b": 6.721, "c": 6.724, "alpha": 78.94, "beta": 70.34, "gamma": 70.32}, "sites": [["Co", "1a", 0, 0, 0], ["Co", "1a", 0.0049, 0.6166, 0.3827], ["Co", "1a", 0.5, 0.5014, 0.4991], ["Co", "1a", 0.5081, 0.1153, 0.8823], ["As", "1a", 0.0416, 0.5021, 0.8949], ["As", "1a", 0.4775, 0.6001, 0.9869], ["As", "1a", 0.5199, 0.0171, 0.3961], ["As", "1a", 0.9573, 0.1159, 0.4892], ["O", "1a", 0.0144, 0.6755, 0.0595], ["O", "1a", 0.1292, 0.5782, 0.6345], ["O", "1a", 0.1432, 0.2421, 0.9674], ["O", "1a", 0.2313, 0.1154, 0.463], ["O", "1a", 0.3708, 0.5368, 0.2468], ["O", "1a", 0.3862, 0.8592, 0.9157], ["O", "1a", 0.4457, 0.4493, 0.8316], ["O", "1a", 0.5613, 0.165, 0.5475], ["O", "1a", 0.6125, 0.7577, 0.4642], ["O", "1a", 0.6276, 0.0769, 0.1359], ["O", "1a", 0.7661, 0.5044, 0.9287], ["O", "1a", 0.8574, 0.3767, 0.4186], ["O", "1a", 0.8692, 0.0427, 0.7507], ["O", "1a", 0.991, 0.9415, 0.3229]], "relaxed_in": "r²SCAN+U (U = 2.3 eV on Co)", "starting_structure": "a calculated one from the Materials Project"}, "values": {"magnetic_order": "antiferromagnetic", "kind_of_order_is_decided_in_this_method": true, "net_moment_μB_per_formula_unit": 0.0, "site_moments_μB": {"Co1": [2.63, -2.63], "Co2": [2.62, -2.62], "Co3": [2.61, -2.61], "Co4": [2.62, -2.62]}, "list_of_orders": [{"order": "the ground state's order (spins opposed in all of the Co1–Co2 pairs at 3.27 Å, all of the Co3–Co4 pairs at 3.29 Å, all of the Co1–Co4 pairs at 3.37 Å and all of the Co2–Co4 pairs at 4.77 Å)", "energy_meV_per_magnetic_atom": -9.4}, {"order": "spins opposed in all of the Co1–Co2 pairs at 3.27 Å, none of the Co3–Co4 pairs at 3.29 Å, all of the Co1–Co4 pairs at 3.37 Å and all of the Co2–Co4 pairs at 4.77 Å", "energy_meV_per_magnetic_atom": -8.1}, {"order": "spins opposed in all of the Co1–Co2 pairs at 3.27 Å, none of the Co3–Co4 pairs at 3.29 Å, all of the Co1–Co4 pairs at 3.37 Å and none of the Co2–Co4 pairs at 4.77 Å", "energy_meV_per_magnetic_atom": -8.1}, {"order": "parallel spins", "energy_meV_per_magnetic_atom": 0}]}, "ground_state": {"method": "r²SCAN+U", "program": "dft", "energy_above_hull_meV_per_atom": 20}, "notes_on_the_results": {"notes": ["By their coarse meshes of k-points, the list's energies can be several meV off.", "Another structure of this formula, a measured one (COD 2104872) in space group P-1 too but with its atoms arranged differently, lies 6 meV per atom below the crystal.", "Spins are opposed in all of the Co1–Co2 pairs at 3.27 Å and in all of the Co3–Co4 pairs at 3.29 Å.", "This is the lowest state found from 36 collinear starts. The list's distances and energies, per Co, are from rougher runs with fewer k-points, on the structure relaxed from parallel spins. With the two compared states relaxed and with the full k-points, this state lies 9.5 meV per Co below parallel spins. The list leaves out further states, from −7.7 up.", "The electrons with a U may settle in several states, and this is the lowest that a search found in this cell."]}}